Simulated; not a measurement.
{"series": "CH3CH(C)CH3* → CH3C(C)CH3* + H*, on the clean faces of conductors", "what_changes": "the face", "about": "These values are gathered from the members' own records, and the series may have further members that aren't given here. A pair of members is compared in the methods that have both. The methods disagree on it if two put it in opposite orders, each by more than any stated margin, and it's otherwise too close to tell if one is within that margin. Signs are counted likewise. A percentage is null where the mean size is within the margin. Agreement between methods doesn't show that they're right.", "quantities": [{"quantity": "the reaction's energy, in eV", "methods_and_checks": ["Plane-wave PAW DFT. rev-vdW-DF2 made the structures and vibrations, from starts that learned potentials proposed, and r²SCAN+rVV10, optB88-vdW and RPBE are single points on those structures. optB88-vdW is close kin to rev-vdW-DF2, so their agreement shows little, and RPBE has no dispersion, so it binds large fragments too weakly. A star marks what is adsorbed. Each fragment is alone in its cell on a clean face, where a film that grows is crowded and rough. Energies are electronic, with no zero-point energy unless they say so. Against 9 binding energies of H, O and small molecules on Ru, Rh and Ir, derived from measurements, the mean absolute error was 0.33 eV (29% of the mean size) in rev-vdW-DF2, 0.49 (43%) in r²SCAN+rVV10, 0.33 (29%) in optB88-vdW and 0.29 (25%) in RPBE. In rev-vdW-DF2, all of them were too strong. RPBE's error is mostly that of NH₃ and two alkanes, which it binds too weakly or not at all. In rev-vdW-DF2, 7 differences between them of over 0.2 eV (0.61 on average) were 25% off, and 100% had the right sign. So rev-vdW-DF2 missed our pass mark (0.2 eV and 25%, with differences under 50% off and 85% right in sign). Trends between faces are barely tested. No measured case had a halogen, a precursor or a large ligand, or was on Mo or a compound."], "members": [{"member": "CoAl(110)", "rev-vdW-DF2": -0.23, "r²SCAN+rVV10": -0.34, "optB88-vdW": -0.15, "RPBE": -0.08}, {"member": "NiAl(110)", "rev-vdW-DF2": 0.14, "r²SCAN+rVV10": 0.04, "optB88-vdW": 0.21, "RPBE": 0.18}, {"member": "γ-TiAl(110)", "rev-vdW-DF2": -0.03, "r²SCAN+rVV10": 0.02, "optB88-vdW": -0.03, "RPBE": 0.08}], "agreement": {"margin": 0.05, "all methods but RPBE": {"on_each_member's_sign": {"agree": 1, "disagree": 0, "too_close_to_tell": 2}, "on_each_pair's_order": {"agree": 2, "disagree": 0, "too_close_to_tell": 1}}, "all methods": {"on_each_member's_sign": {"agree": 1, "disagree": 0, "too_close_to_tell": 2}, "on_each_pair's_order": {"agree": 2, "disagree": 0, "too_close_to_tell": 1}}, "r²SCAN+rVV10 against rev-vdW-DF2": {"on_each_member's_sign": {"agree": 1, "disagree": 0, "too_close_to_tell": 2}, "on_each_pair's_order": {"agree": 2, "disagree": 0, "too_close_to_tell": 1}, "mean_difference": -0.0533, "mean_absolute_difference_as_percent_of_the_mean_size": 65.0, "mean_absolute_difference_in_changes_between_members_as_percent_of_their_mean_size": 43.2}, "optB88-vdW against rev-vdW-DF2": {"on_each_member's_sign": {"agree": 2, "disagree": 0, "too_close_to_tell": 1}, "on_each_pair's_order": {"agree": 3, "disagree": 0}, "mean_difference": 0.05, "mean_absolute_difference_as_percent_of_the_mean_size": 37.5, "mean_absolute_difference_in_changes_between_members_as_percent_of_their_mean_size": 21.6}, "RPBE against rev-vdW-DF2": {"on_each_member's_sign": {"agree": 2, "disagree": 0, "too_close_to_tell": 1}, "on_each_pair's_order": {"agree": 3, "disagree": 0}, "mean_difference": 0.1, "mean_absolute_difference_as_percent_of_the_mean_size": 75.0, "mean_absolute_difference_in_changes_between_members_as_percent_of_their_mean_size": 29.7}}}, {"quantity": "the barrier, as the rise from the reactants to the highest of them, the top and the products, in eV", "methods_and_checks": ["Plane-wave PAW DFT. rev-vdW-DF2 made the structures and vibrations, from starts that learned potentials proposed, and r²SCAN+rVV10, optB88-vdW and RPBE are single points on those structures. optB88-vdW is close kin to rev-vdW-DF2, so their agreement shows little, and RPBE has no dispersion, so it binds large fragments too weakly. A star marks what is adsorbed. Each fragment is alone in its cell on a clean face, where a film that grows is crowded and rough. Energies are electronic, with no zero-point energy unless they say so. Against 15 barriers of small molecules on Ru, Rh, Ir and NiAl, derived from measurements (three are those of functionals that match molecular beams, one of them RPBE), the mean absolute error was 0.41 eV (46% of the mean size) in rev-vdW-DF2, 0.50 (55%) in r²SCAN+rVV10, 0.35 (39%) in optB88-vdW and 0.16 (18%) in RPBE. On average rev-vdW-DF2 put the 7 from the gas 0.56 eV (77%) too low, the 5 splittings on the surface 0.29 eV (31%) too low and the 3 recombinations 0.28 eV (22%) too high. In rev-vdW-DF2, 29 differences between them of over 0.2 eV (0.87 on average) were 58% off, and 86% had the right sign. So rev-vdW-DF2 missed our pass mark (0.2 eV and 25%, with differences under 50% off and 85% right in sign). RPBE met it. Trends between faces are barely tested. No measured case had a halogen, a precursor or a large ligand, or was on Mo or a silicide."], "members": [{"member": "CoAl(110)", "rev-vdW-DF2": 0.61, "r²SCAN+rVV10": 0.54, "optB88-vdW": 0.71, "RPBE": 0.79}, {"member": "NiAl(110)", "rev-vdW-DF2": 0.77, "r²SCAN+rVV10": 0.7, "optB88-vdW": 0.85, "RPBE": 0.9}, {"member": "γ-TiAl(110)", "rev-vdW-DF2": 0.87, "r²SCAN+rVV10": 0.95, "optB88-vdW": 0.84, "RPBE": 0.92}], "agreement": {"margin": 0.05, "all methods but RPBE": {"on_each_member's_sign": {"agree": 3, "disagree": 0}, "on_each_pair's_order": {"agree": 2, "disagree": 0, "too_close_to_tell": 1}}, "all methods": {"on_each_member's_sign": {"agree": 3, "disagree": 0}, "on_each_pair's_order": {"agree": 2, "disagree": 0, "too_close_to_tell": 1}}, "r²SCAN+rVV10 against rev-vdW-DF2": {"on_each_member's_sign": {"agree": 3, "disagree": 0}, "on_each_pair's_order": {"agree": 3, "disagree": 0}, "mean_difference": -0.02, "mean_absolute_difference_as_percent_of_the_mean_size": 9.8, "mean_absolute_difference_in_changes_between_members_as_percent_of_their_mean_size": 57.7}, "optB88-vdW against rev-vdW-DF2": {"on_each_member's_sign": {"agree": 3, "disagree": 0}, "on_each_pair's_order": {"agree": 2, "disagree": 0, "too_close_to_tell": 1}, "mean_difference": 0.05, "mean_absolute_difference_as_percent_of_the_mean_size": 9.3, "mean_absolute_difference_in_changes_between_members_as_percent_of_their_mean_size": 50.0}, "RPBE against rev-vdW-DF2": {"on_each_member's_sign": {"agree": 3, "disagree": 0}, "on_each_pair's_order": {"agree": 2, "disagree": 0, "too_close_to_tell": 1}, "mean_difference": 0.12, "mean_absolute_difference_as_percent_of_the_mean_size": 16.0, "mean_absolute_difference_in_changes_between_members_as_percent_of_their_mean_size": 50.0}}}]}